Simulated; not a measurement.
{"formula": "Co2MnGe0.5Sn0.5", "space_group": "Fm-3m", "property": "random alloy", "of": {"alloy": "Co2MnGe1-xSnx", "x": 0.5}, "method": {"name": "r²SCAN on a special quasirandom cell of 64 atoms, at 0 K and without the entropy of mixing", "program": "The DFT code, and icet 4.0 for the arrangement", "known_error": "We have no test on such alloys, and in our tests on eight alloys of two metals, the mixing energy missed the measured or fitted one by 17 meV per atom on average, and by 48 in Cu–Au."}, "notes": ["In our tests on metals, r²SCAN made strong magnets' moments 14% too large on average, and gave moments to many that have no magnetic order, which can also shift a mixing energy.", "The distances are means over each shared site's 8 nearest atoms.", "r²SCAN puts the magnetic metals Cr, Fe and Co too low in energy beside many of their compounds, so one that has been made can seem unstable, most of all where that element is among its competing phases. In our tests, the formation energies of CoSb, Co₂P, Zr₂Co, HfCo₂, FeGe, FeSi and Cr₃Si lay about 0.1 to 0.2 eV per atom above measured ones, but those of Pt's alloys with Cr or Fe (CrPt₃, FePt, FePt₃ and Fe₃Pt) lay about as far below. r²SCAN puts grey tin, the reference for Sn, about 0.1 eV per atom too far below white tin, the metal (against the real difference in Mehl et al., arXiv:2010.07168). So a metal's formation energy can be about 0.1 eV too high for each Sn atom, as our fit to measured intermetallics also finds, with a wide scatter. That changes its energy above the hull only where elemental Sn is a competing phase."], "values": {"mixing_energy_meV_per_atom": 14.0, "interaction_parameter_eV_per_shared_site": 0.224, "formation_energy_eV_per_atom": -0.188, "net_spin_moment_μB_per_atom": 1.27, "mean_sizes_of_spin_moments_in_atomic_spheres_μB": {"Co": 1.04, "Mn": 3.26, "Sn": 0.05}, "density_g_per_cm3": 9.04, "volume_Å3_per_atom": 12.33, "volume_above_vegards_law_percent": 0.1, "mean_nearest_neighbour_distances_Å": {"Co–Ge": 2.48, "Co–Sn": 2.56}}, "structure": {"cell": {"a": 5.821}, "sites": [["Co", "8c", 0.25, 0.25, 0.25], ["Mn", "4a", 0, 0, 0], [{"Ge": 0.5, "Sn": 0.5}, "4b", 0.5, 0.5, 0.5]], "relaxed_in": "r²SCAN", "starting_structure": "one between the relaxed Co2MnGe and Co2MnSn, both begun in the structure of Co2MnGe, which is a calculated one from the Materials Project"}, "ground_state": {"method": "r²SCAN", "program": "dft", "energy_above_hull_meV_per_atom": 14}, "notes_on_the_results": {"notes": ["The mixing energy takes the end members on the cell's own k-points, and would be 13.8 meV per atom with them on their usual meshes. In our tests on small cells of metals, the k-points left errors of up to 4 meV per atom in the mixing energy.", "The cell's spins were started in the ferromagnetic order that was found for Co2MnSn, but any on Ge as they lie in Co2MnGe. No other start was tried, so a lower state may exist, and a real alloy's spins may be disordered. The mixing energy is taken from each end member's own lowest state, which for Co2MnGe is ferromagnetic.", "The structure is the supercell's average, in Co2MnGe's symmetry, and the atoms lie up to 0.10 Å from its sites. A learned potential took the relaxation's first steps, and DFT finished it.", "The formation energy is relative to ferromagnetic fcc Co (lower in r²SCAN than its usual form), antiferromagnetic δ-Mn (lower in r²SCAN than its usual form), diamond Ge and grey Sn."]}, "run_times": {"this_property": ["r²SCAN single point, 7 runs (spin-polarised): from 5 s (4 atoms, 6×6×6 k-mesh) to 22 s (8 atoms, 512 k-points, light settings) on 4 vCPUs, summing to 79 s.", "r²SCAN relaxation, 2 runs (spin-polarised): 7 s (4 atoms, 9×9×9 k-mesh, 5 steps) and 19 s (8 atoms, 392 k-points, 8 steps) on 4 vCPUs (AMD EPYC).", "r²SCAN relaxation, 2 runs (spin-polarised): 7 s (8 atoms, 500 k-points, 5 steps) and 8 s (4 atoms, 17×17×17 k-mesh, 4 steps) on 16 vCPUs (AMD EPYC).", "r²SCAN single point, 3 runs (spin-polarised, light settings): from 15 s (4 atoms, 1,024 k-points) to 3.6 min (8 atoms, 512 k-points) on 4 vCPUs (Intel Xeon), summing to 4.5 min.", "r²SCAN single point with band energies (4 atoms, 17×17×17 k-mesh, bands at 145 k-points, spin-polarised): 3 s on one H100 GPU.", "r²SCAN single point with band energies (4 atoms, 17×17×17 k-mesh, bands at 5 k-points, spin-polarised): 8 s on 4 vCPUs (AMD EPYC 9R45).", "The learned potential PET-OMat, first guess at the structure, which DFT may not use (4 atoms): 10 s on 4 vCPUs (AMD EPYC).", "r²SCAN single point, 11 runs (spin-polarised): from 5 s (4 atoms, 6×6×6 k-mesh) to 19 s (8 atoms, 864 k-points) on 4 vCPUs (AMD EPYC), summing to 2.0 min.", "r²SCAN single point, 3 runs (spin-polarised): from 13 s (16 atoms, 256 k-points, light settings) to 10 min (64 atoms, 5×5×5 k-mesh) on 16 vCPUs (AMD EPYC), summing to 11 min.", "r²SCAN relaxation (4 atoms, 9×9×9 k-mesh, spin-polarised, 4 steps): 9 s on 4 vCPUs (AMD EPYC).", "r²SCAN relaxation, 5 runs (spin-polarised): from 9 s (4 atoms, 16×16×16 k-mesh, 4 steps) to 6.8 min (64 atoms, 4×4×4 k-mesh, 4 steps) on 16 vCPUs (AMD EPYC), summing to 7.9 min.", "r²SCAN single point with band energies (4 atoms, 16×16×16 k-mesh, bands at 145 k-points, spin-polarised): 18 s on 4 vCPUs (AMD EPYC).", "The learned potential PET-OMat, relaxations of the shaken end members, with the choice of their supercell (64 atoms): 24 s on 4 vCPUs (AMD EPYC).", "icet and the learned potential PET-OMat, search for a special quasirandom structure, and its relaxation to start DFT from (64 atoms): 30 s on 4 vCPUs (AMD EPYC).", "Together these used 5.7 vCPU-hours and 3 s of an H100.", "Its runs, timed or not, include those on its pure end members."]}}